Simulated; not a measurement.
{"formula": "ScHf3Zn4", "space_group": "Pmmm", "property": "orbital make-up of the electronic states", "method": {"name": "r²SCAN, with Löwdin's projections of the states", "program": "our DFT code", "known_error": "In our tests on 61 crystals, our DFT code and VASP agreed within 0.05 eV on a centre and 1 point on a share nine times in ten, but another choice of orbitals often changes a share by 10 to 60% of itself, and typically moves a centre by 0.1 eV, or by 0.3 for an early metal's d and 0.7 for a metal's p."}, "notes": ["Our DFT code projects the states on free atoms' orbitals, made orthogonal by Löwdin's method, and our own script averages over energy, so counts and shares are approximate.", "A shell's centre is the mean energy of the middle 80% of its filled states, over all its element's atoms, and its marks are the means around their 10% and 90% points. Its count includes its share of the bonds, so a formally empty shell has one too.", "In our tests against measurement (in arXiv:1505.05245 and arXiv:2007.11150), r²SCAN put the d states of Zn and Cd 1.6 to 3.2 eV too high.", "Energies are from the Fermi level, and states are counted down to −17 eV. A shell may have gaps between its marks, so its centre is a mean and needn't be a level. Weight in a distant band can pull a mark far out, and the centre too.", "Densities of states are of both spins, and are converged to about 5%, except beside narrow peaks and in dips. Those at the Fermi level are averaged over about 0.1 eV, so beside a steep edge they take in its tail.", "The rest of the states lies in shells that aren't named, such as most elements' outer s, or in no orbital, as between the atoms. Most metals' empty p shells aren't projected on, so their neighbours' counts and shares take in part of that weight.", "The d shell of Sc is wide enough to take in part of the neighbours' states, so its weight in the filled states and at the Fermi level can be too high.", "These states are calculated without spin–orbit coupling, which would split Hf 5d."], "values": {"filled_shells": {"Sc 3d": {"electrons_per_atom": 2.2, "centre_eV": -1.57, "lower_mark_eV": -5.0, "upper_mark_eV": -0.2}, "Hf 5d": {"electrons_per_atom": 3.6, "centre_eV": -1.86, "lower_mark_eV": -5.3, "upper_mark_eV": -0.3}, "Zn 3d": {"electrons_per_atom": 9.9, "centre_eV": -7.3, "lower_mark_eV": -7.5, "upper_mark_eV": -7.1}}, "states_at_the_fermi_level_per_eV_per_atom": 0.59, "mean_states_per_eV_per_atom_in_ranges_from_the_fermi_level": {"−1.5 to 0 eV": 0.69, "−0.3 to 0 eV": 0.82, "0 to 0.3 eV": 0.4, "0 to 1.5 eV": 0.59}, "shares_at_the_fermi_level_percent": {"Hf 5d": 64, "Sc 3d": 22, "Zn 3d": 1, "the rest": 14}, "states_at_the_fermi_level_per_eV_per_atom_of_its_element": {"Sc 3d": 1.02, "Hf 5d": 1.0, "Zn 3d": 0.014}}, "structure": {"cell": {"a": 3.281, "b": 4.655, "c": 9.323}, "sites": [["Sc", "1a", 0, 0, 0], ["Hf", "1c", 0, 0, 0.5], ["Hf", "2r", 0, 0.5, 0.2503], ["Zn", "1f", 0.5, 0.5, 0], ["Zn", "1h", 0.5, 0.5, 0.5], ["Zn", "2s", 0.5, 0, 0.2494]], "relaxed_in": "r²SCAN", "starting_structure": "a calculated one from the Alexandria database"}, "ground_state": {"method": "r²SCAN", "program": "our DFT code", "energy_above_hull_meV_per_atom": 23, "magnetic_order": "none"}, "notes_on_the_results": {"notes": ["Within 1.5 eV of the Fermi level the density of states, per eV and atom and averaged over about 0.1 eV, is highest (0.96) at −0.55 eV. It stays above half of that from −2.38 to +0.08 eV, which reaches beyond those 1.5 eV. Within 1.5 eV of the Fermi level it is lowest (0.22) at +0.45 eV."]}, "run_times": {"this_property": ["Our DFT code, r²SCAN single point with density of states (8 atoms, 352 k-points, 1,960-point k-mesh for the density of states): 20 s on 16 vCPUs (AMD EPYC)."]}}